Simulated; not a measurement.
{"formula": "K2PbCl4F2", "space_group": "C2/m", "property": "spin–orbit splittings at the band edges", "method": {"name": "r²SCAN with spin–orbit coupling", "program": "dft", "known_error": "In our tests on 11 semiconductors with no atom heavier than tellurium, r²SCAN's split-off energies were typically 5% under the measured ones (in Carrier and Wei, arXiv:cond-mat/0403409), while its gaps are usually too narrow, and its spin splittings have had only one test against measurement (Sakano et al., arXiv:1205.3005)."}, "notes": ["The bands, and so the gap, were made self-consistent with spin–orbit coupling, with no atom moved.", "The crystal has an inversion, which with time reversal keeps every level twofold, so no band's spins are split.", "The remaining notes are on the crystal's structure and ground state.", "The gap of a halide in r²SCAN+rVV10 is typically 25 to 35% too narrow, by our tests."], "caution": "The crystal's structure or ground state is in some doubt; see the notes after the results.", "values": {"r²SCAN_gap_without_the_coupling_eV": 2.18, "r²SCAN_gap_with_the_coupling_eV": 2.2, "valence_top_at": "Γ", "conduction_bottom_at": "Γ", "valence_spin_splitting_meV": 0, "valence_spin_splitting_coefficient_α_eV_Å": 0, "conduction_spin_splitting_meV": 0, "conduction_spin_splitting_coefficient_α_eV_Å": 0}, "structure": {"cell": {"a": 11.234, "b": 6.991, "c": 6.972, "beta": 127.19}, "sites": [["K", "4i", 0.2526, 0, 0.7029], ["Pb", "2a", 0, 0, 0], ["Cl", "8j", 0.0399, 0.2539, 0.7888], ["F", "4i", 0.2258, 0, 0.3011]], "relaxed_in": "r²SCAN+rVV10", "starting_structure": "a calculated one from the Alexandria database"}, "ground_state": {"method": "r²SCAN+rVV10", "program": "dft", "energy_above_hull_meV_per_atom": 25, "magnetic_order": "none"}, "notes_on_the_results": {"notes": ["Without the coupling, neither edge is a threefold level that lies clear of the other bands, so no split-off energy is given.", "The remaining notes are on the crystal's structure and ground state.", "The crystal's relaxation moved far from the starting structure."]}, "run_times": {"this_property": ["r²SCAN single point, 2 runs (9 atoms): 11 s (48 k-points) and 22 s (192 k-points) on 4 vCPUs (Intel Xeon).", "r²SCAN single point with band energies, 2 runs (9 atoms, 48 k-points): 9 s (bands at 5 k-points) and 19 s (bands at 96 k-points) on 4 vCPUs (Intel Xeon).", "r²SCAN+SOC single point with band energies (9 atoms, 48 k-points, with a search for the band edges over many further k-points): 20 s on 16 vCPUs (Intel Xeon).", "Together these used 9.4 vCPU-minutes."]}}